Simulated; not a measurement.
{"formula": "Fe12NiGe3", "space_group": "Pm-3m", "property": "optical response and colour of a metal", "method": {"name": "r²SCAN", "program": "dft", "known_error": "In our tests on 21 metals, its reflectance near 633 nm missed the measured one by 4 percentage points in the median, but by 19 to 28 in copper, TiN and AuAl₂, and in an earlier test by 38 in VN."}, "notes": ["The spectrum is that of independent particles, without local fields or spin–orbit coupling. The free electrons' damping isn't calculated, but taken as 0.1 eV. The transitions between bands are smeared by 0.1 eV, and their lifetimes, which would smooth peaks and dips, are left out.", "A reflectance is a flat surface's at normal incidence, and the colour is that of its mirror reflection in daylight. They and ε are means over polarisations. The film is free-standing and has that mean ε, and the sunlight is AM1.5G. The sphere is far smaller than the wavelength, and a value for a range is a mean over photon energy. The dip is the lowest clear local minimum from 390 to 750 nm, and its place is only rough.", "These are the figures of the magnetic order that is given, and can change much with that order. The plasma energy and colour can be far off if the moments are false.", "The lowest plasmon is taken as the first energy at which ε₁ rises through zero with an ε₂ under 2, or under 5 if that zero is sharp. The strongest peak of energy loss can lie far higher. Over 8 eV ε₁ often grazes zero, so the plasmon can be many eV wide, and another zero could have counted. Its energy hasn't been tested against measurement.", "The remaining notes are on the crystal's structure and ground state.", "r²SCAN puts the magnetic metals Cr, Fe and Co too low in energy beside many of their compounds, so one that has been made can seem unstable, most of all where that element is among its competing phases.", "r²SCAN can give a metal moments that are too large, or that the real one lacks, and can choose the wrong order."], "values": {"unscreened_plasma_energy_of_free_electrons_eV": 4.84, "lowest_plasmon_eV": 16.71, "interband_onset_eV": null, "reflectance_percent": {"450 nm": 54, "550 nm": 60, "633 nm": 53, "650 nm": 53}, "permittivity_at_633_nm": {"ε1": 2.3, "ε2": 22}, "dip_in_reflectance": {"wavelength_nm": 700, "reflectance_percent": 52}, "interband_ε2": {"0.5 eV": 68, "0.75 eV": 30, "1 eV": 25, "1.25 eV": 20, "1.5 eV": 20, "2 eV": 23, "3 eV": 12, "5 eV": 6.8}, "colour_CIELAB": {"L*": 81, "a*": -4, "b*": 4, "C*": 6}, "sunlight_absorbed_by_an_opaque_piece_percent": 39, "daylight_through_a_10_nm_film_percent": 20, "absorption_of_a_small_sphere_in_water_um2_per_um3": {"400 to 700 nm": 16, "700 to 1350 nm": 6.3}, "mean_interband_ε2_from_800_to_2500_nm": 28}, "structure": {"cell": {"a": 5.767}, "sites": [["Fe", "1a", 0, 0, 0], ["Fe", "3d", 0.5, 0, 0], ["Fe", "8g", 0.2473, 0.2473, 0.2473], ["Ni", "1b", 0.5, 0.5, 0.5], ["Ge", "3c", 0, 0.5, 0.5]], "relaxed_in": "r²SCAN", "starting_structure": "a calculated one, made by putting other elements into a structure from the Materials Project or the Crystallography Open Database and relaxing it with the learned potential PET-OMat"}, "ground_state": {"method": "r²SCAN", "program": "dft", "energy_above_hull_meV_per_atom": 71, "magnetic_order": "ferromagnetic"}, "notes_on_the_results": {"notes": ["The mean ε₁ first rises through zero at 1.70 eV, but with an ε₂ of 19 that is too damped to count as a plasmon. The lowest zero that is sharp, or has little loss, is the plasmon at 16.71 eV.", "Up to 8 eV, the mean ε₂ of the transitions between bands has a local peak of 24 at 2.1 eV. It is already over 1 at 0.3 eV, the lowest energy that is looked at, so no onset is given. A clear window, in which it stays under 1 just above the plasmon, is looked for only where the plasmon lies under 5 eV.", "The absorption of a small sphere of it in water has no strong, clear peak between 0.5 and 5 eV, but rises to 65 μm² per μm³ by 5 eV. The sphere's plasmon needs ε₁ near −3.5 and a small ε₂."]}, "run_times": {"this_property": ["r²SCAN single point with independent-particle optics (16 atoms, 500 k-points, 272 bands, k·p interpolation between the k-points, spin-polarised): 60 s on 16 vCPUs (AMD EPYC)."]}}